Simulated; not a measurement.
{"title": "Selective deposition: Mo(CO)₆ [hexacarbonylmolybdenum] on a layer of the inhibitor BuNH₂ [butylamine] on bare Mo(110)", "layer": {"each_molecule_binds_by": "BuNH₂ → C₄H₁₀N* + ½ H₂", "molecules_in_the_full_cell": 9, "molecules_per_nm2": 5.9, "note": "The layer is taken as given here, whether or not it would form and last at a process's temperature."}, "notation": "A star marks what is bound to the surface, and an inhibitor's group is written as its formula in square brackets.", "series": [{"series": "Selective deposition: Mo(CO)₆ [hexacarbonylmolybdenum] on a layer of BuNH₂ [butylamine] on each surface", "what_changes": "the surface"}, {"series": "Selective deposition: each precursor on a layer of BuNH₂ [butylamine] on bare Mo(110)", "what_changes": "the precursor"}, {"series": "Selective deposition: Mo(CO)₆ [hexacarbonylmolybdenum] on a layer of each inhibitor on bare Mo(110)", "what_changes": "the inhibitor"}], "method": {"slab": "The slab was cut from the bulk crystal, with 4 atomic layers. The lowest 2 are held at the bulk's places. Its pattern was then repeated in a wider cell. Learned potentials proposed the layer's packing. For this record DFT relaxed all but the 44 held atoms of the slab's 223 (Mo₈₈C₃₆H₉₀N₉), in a periodic cell of 12.96 by 13.34 Å at 117° (1.54 nm²) that is 32.5 Å high. Those atoms and that height are the full layer's.", "dft": "Plane-wave PAW DFT, with a cutoff of 540 eV (around which the plane waves fade out), a 2×2 mesh of k-points shifted from Γ by 0.5 and 0.5 of a step, Gaussian smearing of 0.2 eV and a dipole correction. Each gas is one molecule in a box, at the same cutoff. Structures were converged on r²SCAN+rVV10's own forces, to 0.05 eV/Å, or at worst 0.1, unless a doubt says otherwise, by our optimiser, in which a learned potential only chooses the next point. Each energy is then a single point with a search for lower electronic states, magnetic ones included. The values in optB88-vdW and rev-vdW-DF2 are such single points on r²SCAN+rVV10's structures, and not those methods' own minima or saddles.", "search": "The structures were proposed by the potential PET-MAD (PET-MAD-S 1.6, learned from r²SCAN without spin), with D3(BJ) added. For binding, the whole precursor was dropped on the layer from up to 24 starts, and the lowest were briefly annealed with the layer. A reaction's own start counts as bound too, unless the potential's way in to it has a hump that would hinder it. A lower start behind such a hump is noted, or listed as a reaction if it binds by over 1.8 eV. Each search's energies count from the lowest, in DFT, of a few forms of the layer alone, among them any lower one that it had itself made. These reactions were searched, unless a note says otherwise: the sort that is fastest on the clean face and up to two others, at the roomiest places that the layer leaves, and the likeliest of a few sorts of attack on the inhibitor. For each, the precursor was lowered into the layer from up to 24 starts, held with its bonds half made, and annealed. The lowest structures were climbed to saddles, or scanned along those bonds. Where the top was low, the precursor was also drawn back out by stages, to look for a higher point on its way in. DFT then converged the best path's top and its products, but didn't follow the path between them. A saddle has a negative curvature in DFT along the reacting bonds, and may have soft unstable motions besides. Where none was reached, the top is a structure that springs held, without the springs' energy, which can lie above or below the true saddle. Where the way in has a top too, the values are for the one whose free energy at 500 K is estimated to be higher, and each rate takes whichever is higher by its own method and temperature. A second learned potential also annealed some of the best structures, and its structure is used where DFT found that clearly lower. A lower pose or path, or another reaction altogether, may exist.", "states": "All of these are r²SCAN+rVV10's, unless a key names another method. An atom's number is its place in the cell, and a bonded neighbour is any atom within about 1.3 times the sum of the covalent radii, which at a saddle can be a mere contact. Energies count from the surface before the step, with any arriving gas far away. The dipole is the whole cell's, and is positive where its positive end is on top. The room above a site is the mean distance to the inhibitors' nearest heavy atom from points 1.5, 3 and 4.5 Å above it, each counted up to 6 Å. Positions are those of the precursor and the atoms that hold it, with the vacuum along +z.", "rates": "Rates are by transition-state theory, from each named method's energies on r²SCAN+rVV10's structures, with a value for each temperature. The spread is the range of the methods' logarithms. rev-vdW-DF2 and optB88-vdW are close kin, so their agreement shows little. Gases are ideal, with their translation, rigid rotation, symmetry number and spin. Estimated vibrations come from a rule of ours, which turns a gas's rigid motions into soft vibrations and is fitted to calculated ones, so their prefactors are only typical ones. On 919 calculated states, most of them outside that fit, it misses the free energy's thermal part by 12% on average (about 13-fold in a rate at 280 °C), and by far more with bulky ligands, so it's shifted to match a like calculated state where there is one. For a bulky precursor that is bonded or reacting on an insulator's layer, that shift instead comes from fits of ours to how tightly its structure is held, made on about 4,000 calculated states. With each face left out in turn, they miss those states' thermal part by 5% on average (about threefold in a rate at 250 °C). They're less sure in the most crowded states, and at a top that is no saddle. On a conductor's layer the same fits are used, and are less sure, since they were made on insulators. They're corrected there by half of their mean miss on the clean face, for that precursor or else for others. Every site is taken to cover 0.2 nm², to match the calculated one, to ignore its neighbours and to trap each molecule that strikes it while it's empty. Desorption follows from that by detailed balance. “At once” marks a constant over kT/h, about 10¹³ s⁻¹, where this theory fails and no spread is given. A reaction's rate is how fast an unreacted site is converted for good, if that were its only reaction. A product can fall back until its by-product leaves, or until a further step uses it up, which is assumed to take a second. Only the time that a site spends unreacted is counted, so a rate can exceed that step's. The rate includes the wait for a molecule, so it can't exceed the collisions, and methods that all reach that limit may still differ on the barrier. Tunnelling, other conformers and a weakly bound molecule's free gliding are left out, so the spread isn't the whole error. These are single steps on an ideal face, and not rates of growth."}, "known_errors": ["This method's transition states missed our check against measurements: r²SCAN+rVV10 put 18 of 19, mostly of small molecules on silicon and metals, lower against the gas than experiments do, and was off by 0.38 eV on average (76% of their mean size, or 3.7 decades in a rate at 250 °C), and rev-vdW-DF2 by 0.30 eV (59%). A second check judged r²SCAN+rVV10's mean errors by pass marks that we fixed beforehand. Its measurements are mostly of small molecules, and its desorptions mostly of weakly bound ones, near 200 K. The 55 free-energy barriers to desorption from metals were 22% off, mostly too high, which passes, but is no better than guessing one value for all (rev-vdW-DF2 was 30% off, mostly too low, and misses). Without Au and Ag r²SCAN+rVV10's error is 32%, which would miss. The 31 on bare oxides and graphite were 18% off, which passes (rev-vdW-DF2 was 29% off, and misses). The 20 prefactors of desorption were 1.5 decades off, mostly too high, which only just passes, but is no better than guessing one value for all. The 16 free-energy barriers to a first reaction on metals were 26% off, mostly too low, which misses (rev-vdW-DF2 was 26% off, mostly too low, and misses). The 14 free-energy barriers to a layer's decomposition on metals were 51% off, mostly too high, which misses, and is no better than guessing one value for all (rev-vdW-DF2 was 50% off, and misses). The worst was four times too high, in a perfect layer that left its fragments no free site, and 3 more layers gave no value. The 10 chances that a precursor reacts at a collision were 4.2 decades off, too high in 8, which misses, and is no better than guessing one value for all (rev-vdW-DF2 was 4.0 decades off, too high in 8, and misses). About half of those references are our estimates from the dose that saturates a face, whereas the calculation is for its best site. The 12 chances that H₂ or CH₄ reacts at a collision with a metal were 1.6 decades off, too high in 12, which passes (rev-vdW-DF2 was 1.0 decades off, too high in 10, and passes). The 43 full layers' densities were 27% off, which misses. On metals the outcome was right for 42 of 43 molecules that react on heating, and 18 of 27 that leave whole, which misses. Another 5 of its slowest cases hadn't ended. No rate was checked for a precursor of Mo, Ru or Hf, on a native oxide, or for any precursor on a layer.", "The layer is one packing in a small periodic cell, on an ideal slab, and a missing molecule repeats in every cell. A real layer has a range of gaps, and boundaries and dirt, and can spread aside to make room. A co-reactant can also change it, as by hydrolysing a silane's remaining ligands. So these numbers don't say whether a real film grows. No barrier in a layer has been checked against a measurement.", "Forty cases on layers were searched again, from another seed and with twice the effort. In r²SCAN+rVV10, 76 bound states moved by 0.06 eV on average (5% of the binding), and three were lower by 0.2 to 0.9 eV. 126 reactions' tops moved by 0.15 eV (13% of their mean distance from the gas's level): 12 were lower by 0.2 to 1.3 eV, and 14 higher by 0.2 to 1.0. So the fastest rate at 250 °C moved over a hundredfold on 17 of 75 faces. Both searches share their potentials and their rules for sites, and can miss the same path.", "Outside the rates, energies are electronic ones, extrapolated to no smearing, with no zero-point, thermal or entropy terms and no spin–orbit coupling. They hold for this slab and coverage, and the slab's size wasn't varied for this case.", "These are calculated steps on ideal slabs, and no forecast of whether or where a film grows, even where the methods agree. A rule that we built on such steps called 22 of 50 published cases of selective deposition rightly (44%), where always saying “no selectivity” gets 25."], "on_the_full_layer": {"the_layer_alone": {"room_above_the_roomiest_site_Å": 2.1, "work_function_eV": 2.68, "dipole_e_Å": 1.84}, "binding": {"value": {"quantity": "adsorption energy of the whole precursor, which is negative where it binds", "eV": {"r²SCAN+rVV10": -0.4, "optB88-vdW": -0.5, "rev-vdW-DF2": -0.31}, "agreement": "The slab's 3 methods with dispersion agree on the sign, and span 0.19 eV, or 48% of r²SCAN+rVV10's value."}, "held_by": "no bond or hydrogen bond, going by distances", "shortest_distances_Å": {"its O to an inhibitor's H": 2.6}, "height_of_its_Mo_above_the_undisturbed_layer's_highest_heavy_atom_Å": 3.6, "bader_charge_of_the_bound_molecule_e": -0.08}, "reactions": [{"sort": "scission of its Mo–CO bond", "equation": "Mo(CO)₆ → Mo(CO)₅* + CO*"}], "not_searched": ["No attack on the inhibitor was searched, since none of the usual sorts suits it and this precursor."], "rates": {"celsius": [150, 250, 350], "gas_pressure_Pa": 10, "log10_collisions_with_a_site_per_second": [4.2, 4.2, 4.1], "the_whole_molecule": {"vibrations": "estimated", "entropy_of_adsorption_J_per_mol_K_at_250_C_and_1_bar": -162, "desorption": {"log10_rate_constant_per_second": {"r²SCAN+rVV10": ["at once", "at once", "at once"], "rev-vdW-DF2": ["at once", "at once", "at once"], "optB88-vdW": [11.8, 12.7, "at once"]}}, "log10_share_of_sites_taken_if_it_did_not_react": {"r²SCAN+rVV10": [-8.8, -9.5, -10.0], "rev-vdW-DF2": [-9.9, -10.4, -10.7], "optB88-vdW": [-7.6, -8.6, -9.2], "spread": [2.3, 1.8, 1.5]}}, "reactions": [{"equation": "Mo(CO)₆ → Mo(CO)₅* + CO*"}]}}, "on_the_layer_with_one_molecule_missing": {"the_layer_alone": {"room_above_the_roomiest_site_Å": 2.5, "work_function_eV": 2.8, "dipole_e_Å": 1.74}, "binding": {"doubts": ["Some of these results are doubtful; see the notes after them."], "value": {"quantity": "adsorption energy of the whole precursor, which is negative where it binds", "eV": {"r²SCAN+rVV10": -0.53, "optB88-vdW": -0.66, "rev-vdW-DF2": -0.4}, "agreement": "The slab's 3 methods with dispersion agree on the sign, and span 0.26 eV, or 49% of r²SCAN+rVV10's value."}, "held_by": "no bond or hydrogen bond, going by distances", "shortest_distances_Å": {"its O to an inhibitor's H": 2.58}, "height_of_its_Mo_above_the_undisturbed_layer's_highest_heavy_atom_Å": 2.1, "bader_charge_of_the_bound_molecule_e": -0.07, "notes": ["optB88-vdW's values are less sure, since the program warned of the bound precursor (density in vacuum).", "rev-vdW-DF2's values are less sure, since the program warned of the bound precursor (density in vacuum)."], "notes_on_the_results": {"doubts": ["The whole precursor binds more strongly once it has entered between the inhibitors, which is listed as a reaction.", "The program warned of the electronic state or energy of the bound precursor (density in vacuum)."]}}, "reactions": [{"sort": "scission of its Mo–CO bond", "equation": "Mo(CO)₆ → Mo(CO)₅* + CO*", "outcome": "Its products didn't keep their bonds as DFT relaxed them."}, {"sort": "the whole precursor's entry between the inhibitors, to bind there", "equation": "Mo(CO)₆ → Mo(CO)₆*, between the inhibitors"}], "not_searched": ["No attack on the inhibitor was searched, since none of the usual sorts suits it and this precursor."], "rates": {"celsius": [150, 250, 350], "gas_pressure_Pa": 10, "log10_collisions_with_a_site_per_second": [4.2, 4.2, 4.1], "the_whole_molecule": {"vibrations": "estimated", "entropy_of_adsorption_J_per_mol_K_at_250_C_and_1_bar": -162, "desorption": {"log10_prefactor_per_second_at_250_C": 16.4, "arrhenius_activation_energy_eV_at_250_C": {"r²SCAN+rVV10": 0.42, "optB88-vdW": 0.55}, "log10_rate_constant_per_second": {"r²SCAN+rVV10": [11.4, 12.4, 13.0], "rev-vdW-DF2": ["at once", "at once", "at once"], "optB88-vdW": [9.9, 11.1, 12.0]}}, "log10_share_of_sites_taken_if_it_did_not_react": {"r²SCAN+rVV10": [-7.2, -8.2, -8.9], "rev-vdW-DF2": [-8.8, -9.5, -10.0], "optB88-vdW": [-5.7, -7.0, -7.9], "spread": [3.1, 2.5, 2.1]}}, "reactions": [{"equation": "Mo(CO)₆ → Mo(CO)₆*, between the inhibitors"}]}}, "run_times": ["annealing of the layer with the learned potential PET-MAD and D3(BJ), 2 runs (208 to 223 atoms): 937 to 943 s each on 16 vCPUs (Intel Xeon).", "search for the precursor's poses on the layer with the learned potential PET-MAD and D3(BJ), 2 runs (221 to 236 atoms): 896 to 1,047 s each on 16 vCPUs (Intel Xeon).", "search for the precursor's reaction in the layer with the learned potential PET-MAD and D3(BJ), 2 runs (221 to 236 atoms): 5,532 to 6,100 s each on 16 vCPUs (AMD EPYC, Intel Xeon).", "r²SCAN+rVV10 relaxation of a molecule in the DFT code, with the learned potential PET-MAD choosing the steps (13 atoms): 85 s on 8 vCPUs (AMD EPYC).", "r²SCAN+rVV10 single point of a molecule in the DFT code, with a search for lower electronic states (13 atoms): 46 s on 8 vCPUs (AMD EPYC).", "r²SCAN+rVV10 relaxation, with the learned potential PET-MAD choosing the steps, 11 runs (208 to 236 atoms): 74 to 2,280 s each on 16 vCPUs (AMD EPYC, Intel Xeon).", "anneals by molecular dynamics, and relaxations with a learned potential, and not DFT, 2 runs (221 to 236 atoms): 191 to 298 s each on one shared H100.", "r²SCAN+rVV10 single point, with a search for lower electronic states, 7 runs (208 to 236 atoms): 1,622 to 6,309 s each on 16 vCPUs (AMD EPYC, Intel Xeon).", "r²SCAN+rVV10 held relaxation, with the learned potential PET-MAD choosing the steps, 2 runs (221 to 236 atoms): 662 to 1,107 s each on 16 vCPUs (AMD EPYC, Intel Xeon).", "rev-vdW-DF2 single point, with a search for lower electronic states, 7 runs (208 to 236 atoms): 811 to 1,459 s each on 16 vCPUs (AMD EPYC, Intel Xeon).", "optB88-vdW single point, with a search for lower electronic states, 7 runs (208 to 236 atoms): 669 to 2,948 s each on 16 vCPUs (AMD EPYC, Intel Xeon).", "rev-vdW-DF2 single point of a molecule in the DFT code, with a search for lower electronic states (13 atoms): 25 s on 8 vCPUs (AMD EPYC).", "optB88-vdW single point of a molecule in the DFT code, with a search for lower electronic states (13 atoms): 25 s on 8 vCPUs (AMD EPYC)."]}